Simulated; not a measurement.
{"formula": "Sr2ZnBiSb", "space_group": "Cmc2_1", "property": "relaxed structure and formation energy", "method": {"name": "r²SCAN+rVV10", "program": "dft", "known_error": "On compounds with a large volume per atom in our tests, it missed measured formation enthalpies by 0.06 eV per atom and volumes by 1.7% on average. Its competing phases and elements may have used one too. Put on one zero, their energies agreed within 0.13 meV per atom in nine of ten, but about one magnetic run in fifty ended in another state."}, "notes": ["A learned potential took the relaxation's first steps, and DFT finished it. No distortion of lower symmetry was looked for, except any that an order of spins or orbitals brings, so the crystal may be unstable against one.", "The values with spin–orbit coupling rest on a further run, with no atom moved. All the others leave it out.", "The hull is built from a list of measured and predicted phases of these elements, in the same method. Most of those were relaxed by a learned potential and then loosely by DFT, which in a few left the potential's cell as it was.", "Without spin–orbit coupling, which lowers free atoms of Tl, Pb, Bi and Po, the cohesive energy is too high.", "A label such as Sr1 counts that element's sites, in the structure's order.", "Our list of phases has no other structure of this formula, so none was compared.", "Its two gaps alone don't show whether spin–orbit coupling has inverted the bands.", "Without spin–orbit coupling, the gap in r²SCAN+rVV10 of a compound of Pb, Bi or Po can be far wider than the real one, as it is in PbTe and Bi₂Te₃.", "With spin–orbit coupling a gap in r²SCAN+rVV10 is usually too narrow, unless the bands are inverted, so it needn't be nearer the real one than the gap without."], "caution": "Some of these results are doubtful; see the notes after them.", "values": {"formation_energy_eV_per_atom": -0.915, "energy_above_hull_meV_per_atom": 24, "cohesive_energy_eV_per_atom": 3.1, "band_gap_eV": 0.57, "gap_is_direct": true, "least_direct_gap_eV": 0.57, "density_g_per_cm3": 5.82, "volume_Å3_per_atom": 32.63, "magnetic_order": "none", "formation_energy_with_spin_orbit_eV_per_atom": -0.906, "band_gap_with_spin_orbit_eV": 0.27, "least_direct_gap_with_spin_orbit_eV": 0.31, "dimensions_of_bonding": 3, "is_polar": true, "nearest_neighbours_Å": {"Zn–Sb": 2.75, "Zn–Bi": 2.95, "Sr–Sb": 3.24}, "neighbours": {"Sr1": "1 Sb at 3.24 Å, 4 Zn (2 at 3.30 and 2 at 3.79 Å), 4 Bi (2 at 3.34 and 2 at 3.36 Å) and 3 Sr (2 at 4.09 and 1 at 4.17 Å) [1 more Sb at 3.77 Å]", "Sr2": "3 Sb (2 at 3.30 and 1 at 3.31 Å), 2 Bi at 3.42 Å, 3 Zn (1 at 3.77 and 2 at 4.10 Å) and 1 Sr at 4.17 Å", "Zn": "2 Sb at 2.75 Å, 2 Bi at 2.95 and 2.96 Å and 5 Sr (2 at 3.30, 1 at 3.77 and 2 at 3.79 Å)", "Bi": "2 Zn at 2.95 and 2.96 Å (117° apart) and 6 Sr (2 at 3.34, 2 at 3.36 and 2 at 3.42 Å)", "Sb": "2 Zn at 2.75 Å (117° apart) and 4 Sr (1 at 3.24, 2 at 3.30 and 1 at 3.31 Å) [1 more Sr at 3.77 Å]"}, "lowest_mixture_of_other_formulas": [{"formula": "Sr2ZnBi2", "space_group": "Ibam", "share_of_atoms": 0.5, "formation_energy_eV_per_atom": -0.861, "structure_is_by_analogy": true}, {"formula": "Sr2ZnSb2", "space_group": "Ibam", "share_of_atoms": 0.5, "formation_energy_eV_per_atom": -1.017, "structure_is_by_analogy": true}], "energy_above_that_mixture_meV_per_atom": 24}, "structure": {"cell": {"a": 4.679, "b": 17.46, "c": 7.987}, "sites": [["Sr", "4a", 0, 0.0253, 0], ["Sr", "4a", 0, 0.2111, 0.3285], ["Zn", "4a", 0, 0.4117, 0.1529], ["Bi", "4a", 0, 0.4302, 0.7851], ["Sb", "4a", 0, 0.1632, 0.7295]], "relaxed_in": "r²SCAN+rVV10", "before_relaxation": {"source": "a calculated one from the Open Quantum Materials Database", "space_group": "Cmc2_1", "cell": {"a": 4.722, "b": 17.62, "c": 8.054}, "sites": [["Sr", "4a", 0, 0.0257, 0], ["Sr", "4a", 0, 0.2103, 0.3293], ["Zn", "4a", 0, 0.4105, 0.155], ["Bi", "4a", 0, 0.4304, 0.7863], ["Sb", "4a", 0, 0.1647, 0.731]]}}, "notes_on_the_results": {"notes": ["With a gap as narrow as this crystal's, r²SCAN+rVV10 can put the wrong valley lowest, as it does in Ge.", "The formation energy is relative to fcc Sr (ferromagnetic in r²SCAN+rVV10, unlike the real metal; the moments lower that metal by about 8 meV per Sr atom), hcp Zn, rhombohedral Bi and rhombohedral Sb.", "No moments survive from a start with parallel spins.", "The band gap is direct, at Γ."]}, "run_times": {"relaxation_and_ground_state": ["The learned potential PET-MAD, first guess at the structure, which DFT may not use (10 atoms): 14 s on 4 vCPUs (AMD EPYC).", "r²SCAN+rVV10 single point, 4 runs (10 atoms): from 18 s (48 k-points) to 33 s (144 k-points) on 4 vCPUs (AMD EPYC), summing to 1.8 min.", "r²SCAN+rVV10 relaxation (10 atoms, 60 k-points, 5 steps): 15 s on 16 vCPUs (AMD EPYC).", "r²SCAN+rVV10 single point with band energies (10 atoms, 80 k-points, bands at 102 k-points): 19 s on 16 vCPUs (AMD EPYC).", "r²SCAN+rVV10 single point with band energies (10 atoms, 80 k-points, bands at 17 k-points): 28 s on 4 vCPUs (AMD EPYC).", "r²SCAN+rVV10+SOC single point with band energies, 2 runs (10 atoms, 48 k-points): 30 s (bands at 9 k-points) and 32 s (with a search for the band edges over many further k-points) on 16 vCPUs (AMD EPYC).", "Together these used 36 vCPU-minutes."]}}